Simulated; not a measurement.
{"material": "GdB₆ on Ge(001)", "family": "metallic compounds on silicon and germanium", "design": {"semiconductor": "Ge", "face": "(001)", "contact": "GdB6"}, "name": "GdB₆ on Ge(001)", "semiconductor": "Ge", "semiconductor_face": "(001)", "contact": "GdB6", "contact_structure": "relaxed from COD 1009053", "contact_space_group": "Pm-3m", "spin": "none, so any magnetic order is left out", "terminating_element": null, "segregated_element": null, "method": "Periodic cells of alternating semiconductor and contact, each with two interfaces and its own orientation of the contact, which takes the strain. The learned potential PET-MAD chose each cell's endings and arrangement. Our DFT code then relaxed all but the semiconductor's middle in r²SCAN (PAW, 480 eV). A barrier joins r²SCAN's Fermi level to the bulk's HSE06 band edges through the electrostatic potential in that middle, with spin–orbit coupling in the valence edge. It and the interface energy are means of the cell's two interfaces. The interface energy is against the bulk semiconductor and the strained contact, whose strain energy is the learned potential's, at the chemical potentials given, which are in the middle of any range that is left free, and against the pure element for any added atoms. That with no reservoir has each cell at the potentials that favour it least, of those that the two crystals allow. A relaxation has settled once its forces are under 0.12 eV/Å and the next step promises under 0.03 eV, or once they are under 0.35 eV/Å and two steps have gained under 0.03 eV.", "check_against_measurements": {"summary": "This method failed its comparison with measurements on such contacts. Against published barriers of 12 compound contacts on Si and Ge, half of them sputtered nitrides and most with one reading, it was 0.30 eV off (root mean square). The difference between two contacts was 0.36 eV off, which is worse than the 0.26 eV of predicting none, and had the right sign in only 7 of 18 pairs that differ by 0.2 eV or more. Three of the nitrides, including the worst miss, had an amorphous layer at the interface, which the calculation lacks, but it fails without them too. SiGe and interface energies are unchecked. So these values are this method's, and aren't known to be a real contact's.", "properties": {}}, "known_limit": "In the comparison with measurements, six of the seven contacts on Ge whose electron barriers were calculated under 0.35 eV measure 0.49 to 0.60 eV. So a low calculated electron barrier on Ge, or a high one for holes, is probably not a real contact's. Where our DFT code holds a lanthanide's 4f shell in the core, it uses pslibrary's PAW files with an added f projector. That projector was set by agreement with VASP, so a repeat in VASP isn't wholly independent.", "notes": ["the 4f electrons of Gd are held in the core, as for a trivalent atom", "every interface is clean and at 0 K; the search lets the outer 3 to 4 Å of each crystal mix, which for a reactive metal can take up most or all of the contact, as that may be only 11 Å thick", "the search is short and can miss the lowest arrangement, and the barriers have no image lowering or band bending", "the k-mesh is shifted to leave out the zone's centre, so states at a band's very edge aren't sampled; a negative barrier means that the Fermi level lies in the band, and its size is rough", "VASP supplied the band edges' small steps from the k-mesh to the true extrema, and the spin–orbit shift", "the learned potential was given Y in place of Gd"], "electron_barrier_eV": 0.45, "hole_barrier_eV": 0.2, "hse06_band_gap_eV": 0.65, "interface_energy_J_per_m2": 0.82, "interface_energy_with_no_reservoir_J_per_m2": 1.86, "values_are": "means over the cells", "cells_without_a_result": 0, "barrier_standard_error_eV": 0.1, "barrier_standard_error_is": "from the 0.14 eV by which such a contact's cells usually scatter", "chemical_potentials_against_the_elements_eV": {"Ge": 0.0, "Gd": -1.75, "B": -0.29}, "cells": [{"contact_face": "(100)", "contact_strains_percent": [-2.0, -2.0], "area_angstrom2": 64.4, "formula": "B72Gd16Ge68", "electron_barrier_eV": 0.51, "hole_barrier_eV": 0.15, "interface_energy_J_per_m2": 0.63, "k_mesh": [4, 4, 1], "largest_force_eV_per_angstrom": 0.067, "relaxation_settled": true, "thickest_mixed_layer_angstrom": 0.0, "contact_atoms": 88, "contact_atoms_over_3.6_angstrom_from_the_semiconductors": 48, "structure_from_the_learned_potential": {"lattice_angstrom": [[8.027, 0.0, 0.0], [0.0, 8.027, 0.0], [-0.463, 3.518, 37.464]], "species": ["B", "B", "B", "B", "B", "B", "B", "B", "B", "B", "B", "B", "B", "B", "B", "B", "B", "B", "B", "B", "B", "B", "B", "B", "Gd", "Gd", "Gd", "Gd", "Ge", "Ge", "Ge", "Ge", "Ge", "Ge", "Ge", "Ge", "Ge", "Ge", "Ge", "Ge", "Ge", "Ge", "Ge", "Ge", "Ge", "Ge", "Ge", "Ge", "Ge", "Ge", "Ge", "Ge", "Ge", "Ge", "Ge", "Ge", "Ge", "Ge", "Ge", "Ge", "Ge", "Ge", "Ge", "Ge", "Ge", "Ge", "Ge", "Ge", "Ge", "Ge", "Ge", "Ge", "Ge", "Ge", "Ge", "Ge", "Ge", "Ge", "Ge", "Ge", "Ge", "Ge", "Ge", "Ge", "Ge", "Ge", "Ge", "Ge", "Ge", "Ge", "Ge", "Ge", "Ge", "Ge", "Ge", "Ge", "Gd", "Gd", "Gd", "Gd", "B", "B", "B", "B", "B", "B", "B", "B", "B", "B", "B", "B", "B", "B", "B", "B", "B", "B", "B", "B", "B", "B", "B", "B", "Gd", "Gd", "Gd", "Gd", "B", "B", "B", "B", "B", "B", "B", "B", "B", "B", "B", "B", "B", "B", "B", "B", "B", "B", "B", "B", "B", "B", "B", "B", "Gd", "Gd", "Gd", "Gd"], "cartesian_positions_angstrom": [[4.015, 2.481, -15.887], [8.028, 2.481, -15.887], [8.028, 6.494, -15.887], [4.015, 6.494, -15.887], [8.028, 5.278, -14.667], [4.015, 5.278, -14.667], [8.028, 1.265, -14.667], [4.015, 1.265, -14.667], [8.029, 7.696, -14.655], [4.016, 7.696, -14.654], [8.029, 3.682, -14.655], [4.016, 3.682, -14.654], [5.223, 6.496, -14.652], [1.209, 2.483, -14.652], [1.209, 6.496, -14.653], [5.223, 2.483, -14.652], [6.821, 2.483, -14.654], [6.821, 6.496, -14.654], [2.808, 6.496, -14.654], [2.808, 2.483, -14.654], [4.015, 6.46, -13.378], [8.028, 2.447, -13.378], [8.028, 6.46, -13.378], [4.015, 2.447, -13.378], [6.016, 4.58, -12.933], [2.003, 0.567, -12.933], [6.016, 0.567, -12.933], [2.003, 4.58, -12.933], [4.019, 6.783, -11.33], [8.032, 2.77, -11.33], [8.032, 6.783, -11.33], [4.019, 2.77, -11.33], [6.024, 6.023, -10.037], [2.01, 6.023, -10.037], [2.01, 2.01, -10.036], [6.024, 2.01, -10.036], [6.026, 4.001, -8.541], [2.015, 4.001, -8.541], [2.015, 8.014, -8.541], [6.026, 8.014, -8.541], [8.033, 4.018, -7.115], [8.033, 0.006, -7.115], [4.02, 0.006, -7.112], [4.02, 4.019, -7.112], [4.014, 6.024, -5.684], [4.014, 2.011, -5.683], [0.001, 6.024, -5.684], [0.001, 2.011, -5.684], [6.02, 2.007, -4.257], [6.02, 6.02, -4.257], [2.007, 2.007, -4.257], [2.007, 6.02, -4.257], [6.02, 4.013, -2.838], [6.02, 8.027, -2.838], [2.007, 4.013, -2.838], [2.007, 8.027, -2.838], [0.0, 0.0, -1.419], [0.0, 4.013, -1.419], [4.013, 0.0, -1.419], [4.013, 4.013, -1.419], [0.0, 2.007, 0.0], [0.0, 6.02, 0.0], [4.013, 2.007, 0.0], [4.013, 6.02, 0.0], [2.007, 6.02, 1.419], [2.007, 2.007, 1.419], [6.02, 6.02, 1.419], [6.02, 2.007, 1.419], [2.007, 8.027, 2.838], [2.007, 4.013, 2.838], [6.02, 8.027, 2.838], [6.02, 4.013, 2.838], [4.013, 4.013, 4.257], [4.013, 0.0, 4.257], [8.027, 4.013, 4.257], [8.027, 0.0, 4.257], [4.008, 6.02, 5.684], [4.008, 2.006, 5.684], [8.022, 6.02, 5.684], [8.022, 2.006, 5.684], [2.0, 6.016, 7.113], [2.0, 2.003, 7.112], [6.013, 2.003, 7.112], [6.013, 6.016, 7.113], [2.019, 8.023, 8.539], [2.019, 4.009, 8.539], [6.033, 8.023, 8.539], [6.033, 4.009, 8.539], [4.01, 8.018, 10.033], [4.01, 4.005, 10.033], [-0.004, 4.005, 10.033], [-0.004, 8.018, 10.033], [3.265, 1.998, 11.33], [7.278, 1.998, 11.33], [7.278, 6.011, 11.33], [3.264, 6.011, 11.33], [1.458, 3.994, 12.936], [1.457, 8.007, 12.936], [5.471, 3.994, 12.936], [5.471, 8.007, 12.936], [7.603, 6.002, 13.376], [3.589, 1.988, 13.376], [3.589, 6.002, 13.376], [7.603, 1.988, 13.376], [3.554, 3.195, 14.649], [7.567, 7.208, 14.649], [7.567, 3.195, 14.649], [3.554, 7.208, 14.649], [2.354, 1.988, 14.65], [7.566, 4.794, 14.653], [3.553, 4.794, 14.653], [7.566, 0.781, 14.653], [2.354, 6.001, 14.65], [3.553, 0.781, 14.653], [6.368, 6.001, 14.65], [6.368, 1.988, 14.65], [0.758, 6.001, 14.666], [0.758, 1.988, 14.666], [4.771, 6.001, 14.666], [4.771, 1.988, 14.666], [7.569, 6.002, 15.883], [7.569, 1.989, 15.883], [3.556, 6.002, 15.883], [3.556, 1.989, 15.883], [1.542, 4.001, 16.735], [1.542, 8.014, 16.735], [5.556, 4.001, 16.735], [5.556, 8.014, 16.735], [3.551, 6.004, 17.499], [3.551, 1.99, 17.499], [7.564, 6.004, 17.499], [7.564, 1.99, 17.499], [2.342, 6.004, 18.73], [2.342, 1.99, 18.73], [6.355, 6.004, 18.73], [6.355, 1.99, 18.73], [3.552, 7.213, 18.729], [3.552, 3.2, 18.729], [7.565, 7.213, 18.729], [7.565, 3.2, 18.729], [4.761, 6.004, 18.732], [4.761, 1.99, 18.732], [0.748, 6.004, 18.732], [0.748, 1.99, 18.732], [3.551, 4.794, 18.732], [3.551, 0.781, 18.732], [7.565, 4.794, 18.732], [7.565, 0.781, 18.732], [3.551, 6.004, 19.961], [3.551, 1.991, 19.961], [7.565, 6.004, 19.961], [7.565, 1.991, 19.961], [1.543, 4.002, 20.759], [1.543, 8.016, 20.759], [5.556, 4.002, 20.759], [5.556, 8.016, 20.759]]}, "structure_relaxed_in_r2scan": {"lattice_angstrom": [[8.027, 0.0, 0.0], [0.0, 8.027, 0.0], [-0.493, 3.469, 37.61]], "species": ["B", "B", "B", "B", "B", "B", "B", "B", "B", "B", "B", "B", "B", "B", "B", "B", "B", "B", "B", "B", "B", "B", "B", "B", "Gd", "Gd", "Gd", "Gd", "Ge", "Ge", "Ge", "Ge", "Ge", "Ge", "Ge", "Ge", "Ge", "Ge", "Ge", "Ge", "Ge", "Ge", "Ge", "Ge", "Ge", "Ge", "Ge", "Ge", "Ge", "Ge", "Ge", "Ge", "Ge", "Ge", "Ge", "Ge", "Ge", "Ge", "Ge", "Ge", "Ge", "Ge", "Ge", "Ge", "Ge", "Ge", "Ge", "Ge", "Ge", "Ge", "Ge", "Ge", "Ge", "Ge", "Ge", "Ge", "Ge", "Ge", "Ge", "Ge", "Ge", "Ge", "Ge", "Ge", "Ge", "Ge", "Ge", "Ge", "Ge", "Ge", "Ge", "Ge", "Ge", "Ge", "Ge", "Ge", "Gd", "Gd", "Gd", "Gd", "B", "B", "B", "B", "B", "B", "B", "B", "B", "B", "B", "B", "B", "B", "B", "B", "B", "B", "B", "B", "B", "B", "B", "B", "Gd", "Gd", "Gd", "Gd", "B", "B", "B", "B", "B", "B", "B", "B", "B", "B", "B", "B", "B", "B", "B", "B", "B", "B", "B", "B", "B", "B", "B", "B", "Gd", "Gd", "Gd", "Gd"], "cartesian_positions_angstrom": [[4.013, 2.556, -15.939], [8.026, 2.556, -15.939], [8.026, 6.569, -15.939], [4.013, 6.569, -15.939], [8.027, 5.362, -14.706], [4.014, 5.362, -14.706], [8.027, 1.349, -14.706], [4.014, 1.349, -14.706], [8.027, 7.778, -14.697], [4.013, 7.778, -14.697], [8.027, 3.765, -14.697], [4.013, 3.765, -14.697], [5.221, 6.58, -14.68], [1.207, 2.567, -14.68], [1.207, 6.58, -14.68], [5.221, 2.567, -14.68], [6.82, 2.567, -14.68], [6.82, 6.58, -14.68], [2.807, 6.58, -14.68], [2.807, 2.567, -14.68], [4.014, 6.544, -13.403], [8.028, 2.53, -13.403], [8.028, 6.544, -13.403], [4.014, 2.53, -13.403], [6.021, 4.684, -12.898], [2.008, 0.67, -12.898], [6.021, 0.67, -12.898], [2.008, 4.684, -12.898], [4.014, 6.912, -11.362], [8.027, 2.899, -11.362], [8.027, 6.912, -11.362], [4.014, 2.898, -11.362], [6.02, 6.039, -10.058], [2.007, 6.039, -10.058], [2.007, 2.025, -10.058], [6.02, 2.025, -10.058], [6.021, 4.013, -8.538], [2.007, 4.013, -8.538], [2.007, 8.027, -8.538], [6.021, 8.027, -8.538], [8.027, 3.998, -7.11], [8.027, -0.016, -7.11], [4.014, -0.016, -7.111], [4.014, 3.998, -7.111], [4.013, 6.008, -5.684], [4.013, 1.995, -5.684], [0.0, 6.008, -5.684], [0.0, 1.995, -5.684], [6.02, 2.007, -4.257], [6.02, 6.02, -4.257], [2.007, 2.007, -4.257], [2.007, 6.02, -4.257], [6.02, 4.013, -2.838], [6.02, 8.027, -2.838], [2.007, 4.013, -2.838], [2.007, 8.027, -2.838], [0.0, 0.0, -1.419], [0.0, 4.013, -1.419], [4.013, 0.0, -1.419], [4.013, 4.013, -1.419], [0.0, 2.007, 0.0], [0.0, 6.02, 0.0], [4.013, 2.007, 0.0], [4.013, 6.02, 0.0], [2.007, 6.02, 1.419], [2.007, 2.007, 1.419], [6.02, 6.02, 1.419], [6.02, 2.007, 1.419], [2.007, 8.027, 2.838], [2.007, 4.013, 2.838], [6.02, 8.027, 2.838], [6.02, 4.013, 2.838], [4.013, 4.013, 4.257], [4.013, 0.0, 4.257], [8.027, 4.013, 4.257], [8.027, 0.0, 4.257], [4.031, 6.019, 5.682], [4.031, 2.006, 5.682], [8.044, 6.019, 5.682], [8.044, 2.006, 5.682], [2.029, 6.017, 7.106], [2.029, 2.004, 7.106], [6.042, 2.004, 7.106], [6.042, 6.017, 7.106], [2.025, 8.023, 8.532], [2.025, 4.01, 8.532], [6.038, 8.023, 8.532], [6.038, 4.01, 8.532], [4.015, 8.021, 10.048], [4.015, 4.008, 10.048], [0.002, 4.008, 10.048], [0.002, 8.021, 10.048], [3.151, 2.0, 11.349], [7.165, 2.0, 11.349], [7.165, 6.013, 11.349], [3.151, 6.013, 11.349], [1.369, 4.004, 12.886], [1.369, 8.017, 12.886], [5.383, 4.004, 12.886], [5.383, 8.017, 12.886], [7.534, 6.01, 13.388], [3.521, 1.996, 13.388], [3.521, 6.01, 13.388], [7.534, 1.996, 13.388], [3.485, 3.204, 14.665], [7.499, 7.217, 14.665], [7.499, 3.204, 14.665], [3.485, 7.217, 14.665], [2.287, 1.997, 14.682], [7.499, 4.803, 14.664], [3.486, 4.803, 14.664], [7.499, 0.79, 14.664], [2.287, 6.01, 14.682], [3.486, 0.79, 14.664], [6.301, 6.01, 14.682], [6.301, 1.997, 14.682], [0.691, 6.01, 14.69], [0.691, 1.996, 14.69], [4.704, 6.01, 14.69], [4.704, 1.996, 14.69], [7.512, 6.01, 15.924], [7.512, 1.997, 15.924], [3.499, 6.01, 15.924], [3.499, 1.997, 15.924], [1.537, 3.998, 16.602], [1.537, 8.012, 16.602], [5.55, 3.998, 16.602], [5.55, 8.012, 16.602], [3.508, 6.015, 17.562], [3.508, 2.002, 17.562], [7.521, 6.015, 17.562], [7.521, 2.002, 17.562], [2.304, 6.019, 18.803], [2.304, 2.006, 18.803], [6.317, 6.019, 18.803], [6.317, 2.006, 18.803], [3.511, 7.226, 18.794], [3.511, 3.213, 18.794], [7.524, 7.226, 18.794], [7.524, 3.213, 18.794], [4.719, 6.019, 18.797], [4.719, 2.006, 18.797], [0.706, 6.019, 18.797], [0.706, 2.006, 18.797], [3.511, 4.811, 18.798], [3.511, 0.798, 18.798], [7.524, 4.811, 18.798], [7.524, 0.798, 18.798], [3.515, 6.021, 20.032], [3.515, 2.008, 20.032], [7.529, 6.021, 20.032], [7.529, 2.008, 20.032], [1.517, 3.983, 21.005], [1.517, 7.996, 21.005], [5.531, 3.983, 21.005], [5.531, 7.996, 21.005]]}}, {"contact_face": "(100)", "contact_strains_percent": [-2.0, -2.0], "area_angstrom2": 80.5, "formula": "B90Gd22Ge81", "electron_barrier_eV": 0.4, "hole_barrier_eV": 0.25, "interface_energy_J_per_m2": 1.01, "k_mesh": [4, 4, 1], "largest_force_eV_per_angstrom": 0.074, "relaxation_settled": true, "thickest_mixed_layer_angstrom": 0.9, "contact_atoms": 112, "contact_atoms_over_3.6_angstrom_from_the_semiconductors": 78, "structure_from_the_learned_potential": {"lattice_angstrom": [[4.013, 8.027, 0.0], [-8.027, 4.013, 0.0], [2.137, -3.413, 37.766]], "species": ["B", "B", "B", "B", "B", "B", "B", "B", "B", "B", "B", "B", "B", "B", "B", "B", "B", "B", "B", "B", "B", "B", "B", "B", "B", "B", "B", "B", "B", "B", "Gd", "Gd", "Gd", "Gd", "Gd", "Ge", "Ge", "Ge", "Gd", "Ge", "Ge", "Ge", "Ge", "Ge", "Ge", "Ge", "Ge", "Ge", "Ge", "Ge", "Ge", "Ge", "Ge", "Ge", "Ge", "Ge", "Ge", "Ge", "Ge", "Ge", "Ge", "Ge", "Ge", "Ge", "Ge", "Ge", "Ge", "Ge", "Ge", "Ge", "Ge", "Ge", "Ge", "Ge", "Ge", "Ge", "Ge", "Ge", "Ge", "Ge", "Ge", "Ge", "Ge", "Ge", "Ge", "Ge", "Ge", "Ge", "Ge", "Ge", "Ge", "Ge", "Ge", "Ge", "Ge", "Ge", "Ge", "Ge", "Ge", "Ge", "Ge", "Ge", "Ge", "Ge", "Ge", "Ge", "Ge", "Ge", "Ge", "Ge", "Ge", "Ge", "Ge", "Ge", "Gd", "Ge", "Ge", "Ge", "Gd", "Gd", "Gd", "Gd", "Gd", "B", "B", "B", "B", "B", "B", "B", "B", "B", "B", "B", "B", "B", "B", "B", "B", "B", "B", "B", "B", "B", "B", "B", "B", "B", "B", "B", "B", "B", "B", "Gd", "Gd", "Gd", "Gd", "Gd", "B", "B", "B", "B", "B", "B", "B", "B", "B", "B", "B", "B", "B", "B", "B", "B", "B", "B", "B", "B", "B", "B", "B", "B", "B", "B", "B", "B", "B", "B", "Gd", "Gd", "Gd", "Gd", "Gd"], "cartesian_positions_angstrom": [[-0.583, 0.395, -16.078], [-5.37, 6.85, -16.041], [-2.161, 9.181, -16.056], [-2.919, 3.599, -16.025], [0.245, 5.99, -15.978], [-6.351, 6.086, -14.861], [-3.851, 11.456, -14.871], [-4.647, 5.845, -14.851], [0.398, 1.109, -14.864], [-2.887, 10.18, -14.867], [-1.188, 9.94, -14.861], [2.497, 7.68, -14.827], [-3.676, 4.566, -14.82], [-3.918, 2.877, -14.819], [-1.281, 1.345, -14.813], [-1.426, 8.258, -14.791], [1.224, 6.721, -14.766], [-4.413, 7.529, -14.775], [-6.099, 7.774, -14.761], [-2.232, 2.636, -14.762], [-3.123, 8.485, -14.77], [-0.463, 6.977, -14.745], [0.972, 5.039, -14.73], [-0.704, 5.279, -14.724], [-1.987, 4.32, -14.741], [-5.412, 6.75, -13.532], [-2.161, 9.269, -13.533], [-0.53, 0.355, -13.526], [0.266, 6.026, -13.444], [-2.993, 3.618, -13.448], [-5.834, 4.029, -13.269], [0.785, 8.822, -13.094], [-2.558, 6.411, -13.057], [-4.939, 9.659, -13.042], [-0.197, 3.03, -12.988], [-1.494, 9.567, -11.605], [-5.012, 6.441, -11.532], [0.311, 5.574, -11.383], [-3.648, 3.721, -10.771], [-1.319, 1.999, -10.142], [-1.809, 6.068, -10.145], [2.5, 5.961, -9.995], [-6.756, 6.119, -9.861], [-2.903, 9.978, -9.735], [2.15, 8.048, -8.662], [-6.14, 4.037, -8.58], [-1.803, 4.041, -8.559], [-2.059, 7.962, -8.539], [1.989, 4.058, -8.476], [-3.987, 3.997, -7.232], [0.054, 8.09, -7.243], [-4.021, 7.902, -7.065], [4.006, 8.034, -7.027], [0.054, 4.116, -6.996], [0.006, 10.042, -5.736], [-4.021, 5.932, -5.672], [-4.012, 9.977, -5.681], [0.001, 2.041, -5.655], [0.005, 6.148, -5.678], [2.007, 6.02, -4.257], [-2.007, 2.007, -4.257], [-2.007, 6.02, -4.257], [-2.007, 10.033, -4.257], [-6.02, 6.02, -4.257], [2.007, 8.027, -2.838], [-2.007, 4.013, -2.838], [-2.007, 8.027, -2.838], [-6.02, 4.013, -2.838], [-6.02, 8.027, -2.838], [-4.013, 8.027, -1.419], [0.0, 0.0, -1.419], [0.0, 4.013, -1.419], [0.0, 8.027, -1.419], [-4.013, 4.013, -1.419], [-4.013, 10.033, 0.0], [0.0, 2.007, 0.0], [0.0, 6.02, 0.0], [0.0, 10.033, 0.0], [-4.013, 6.02, 0.0], [-2.007, 6.02, 1.419], [-2.007, 10.033, 1.419], [-6.02, 6.02, 1.419], [2.007, 6.02, 1.419], [-2.007, 2.007, 1.419], [-2.007, 8.027, 2.838], [-6.02, 4.013, 2.838], [-6.02, 8.027, 2.838], [2.007, 8.027, 2.838], [-2.007, 4.013, 2.838], [0.0, 4.013, 4.257], [0.0, 8.027, 4.257], [-4.013, 4.013, 4.257], [-4.013, 8.027, 4.257], [0.0, 0.0, 4.257], [0.125, 6.016, 5.679], [-0.096, 10.041, 5.672], [-3.984, 6.02, 5.654], [-4.011, 10.028, 5.738], [-0.064, 2.006, 5.681], [-1.91, 5.964, 6.993], [-6.021, 6.029, 7.022], [-2.141, 2.013, 7.064], [2.063, 5.965, 7.246], [-2.029, 10.005, 7.233], [-1.979, 4.031, 8.475], [1.925, 8.079, 8.54], [-1.989, 7.82, 8.559], [-6.012, 4.138, 8.577], [-6.015, 7.882, 8.662], [-0.072, 0.898, 9.728], [-3.928, 4.757, 9.854], [-0.078, 3.517, 9.993], [-4.031, 7.346, 10.136], [0.031, 7.823, 10.15], [-2.308, 9.676, 10.771], [-0.462, 5.711, 11.39], [-3.605, 3.028, 11.539], [3.549, 7.524, 11.606], [-3.006, 6.235, 12.997], [-0.398, 2.965, 13.048], [0.376, 8.602, 13.055], [-5.234, 9.267, 13.1], [-6.013, 3.849, 13.272], [-2.413, 9.032, 13.446], [-0.0, 5.771, 13.452], [-5.674, 6.571, 13.536], [3.243, 8.201, 13.529], [-3.292, 3.435, 13.539], [-0.746, 6.748, 14.73], [-1.706, 8.03, 14.739], [-0.988, 5.071, 14.746], [-1.556, 1.14, 14.76], [0.949, 6.507, 14.746], [-2.268, 4.116, 14.772], [-3.391, 8.275, 14.766], [-2.513, 2.429, 14.776], [0.694, 4.82, 14.777], [2.231, 7.469, 14.787], [-3.149, 9.961, 14.814], [-4.683, 7.324, 14.824], [-1.462, 9.719, 14.812], [1.654, 3.546, 14.833], [0.136, 0.904, 14.865], [-4.198, 2.664, 14.853], [-4.114, 11.245, 14.862], [-6.614, 5.882, 14.88], [-4.919, 5.646, 14.879], [-3.953, 4.369, 14.872], [-0.03, 5.805, 15.99], [-2.422, 8.966, 16.018], [3.147, 8.21, 16.048], [-3.194, 3.379, 16.047], [-5.637, 6.632, 16.092], [-2.815, 6.222, 16.789], [-5.19, 9.387, 16.854], [0.367, 8.608, 16.821], [-6.003, 3.814, 16.924], [-0.368, 3.002, 16.826], [-3.208, 3.384, 17.661], [-5.636, 6.616, 17.699], [-0.018, 5.804, 17.622], [-2.428, 8.988, 17.632], [3.163, 8.224, 17.665], [-3.952, 4.363, 18.875], [1.663, 3.559, 18.922], [-0.746, 6.764, 18.867], [-3.154, 9.978, 18.847], [-1.548, 1.15, 18.911], [-4.197, 2.668, 18.882], [-6.607, 5.878, 18.913], [-0.987, 5.073, 18.856], [-3.398, 8.283, 18.873], [2.222, 7.482, 18.9], [-2.261, 4.119, 18.88], [-4.673, 7.329, 18.924], [0.946, 6.524, 18.873], [-1.46, 9.735, 18.861], [0.144, 0.908, 18.885], [-2.503, 2.427, 18.91], [-4.913, 5.637, 18.914], [0.705, 4.832, 18.867], [-1.704, 8.04, 18.874], [-4.11, 11.255, 18.87], [-3.233, 3.419, 20.112], [-5.642, 6.597, 20.16], [-0.03, 5.783, 20.092], [-2.437, 9.023, 20.084], [3.214, 8.199, 20.125], [-2.812, 6.236, 20.958], [-5.19, 9.439, 20.915], [0.39, 8.614, 20.86], [-6.04, 3.779, 20.977], [-0.398, 2.959, 20.965]]}, "structure_relaxed_in_r2scan": {"lattice_angstrom": [[4.013, 8.027, 0.0], [-8.027, 4.013, 0.0], [2.167, -3.377, 37.875]], "species": ["B", "B", "B", "B", "B", "B", "B", "B", "B", "B", "B", "B", "B", "B", "B", "B", "B", "B", "B", "B", "B", "B", "B", "B", "B", "B", "B", "B", "B", "B", "Gd", "Gd", "Gd", "Gd", "Gd", "Ge", "Ge", "Ge", "Gd", "Ge", "Ge", "Ge", "Ge", "Ge", "Ge", "Ge", "Ge", "Ge", "Ge", "Ge", "Ge", "Ge", "Ge", "Ge", "Ge", "Ge", "Ge", "Ge", "Ge", "Ge", "Ge", "Ge", "Ge", "Ge", "Ge", "Ge", "Ge", "Ge", "Ge", "Ge", "Ge", "Ge", "Ge", "Ge", "Ge", "Ge", "Ge", "Ge", "Ge", "Ge", "Ge", "Ge", "Ge", "Ge", "Ge", "Ge", "Ge", "Ge", "Ge", "Ge", "Ge", "Ge", "Ge", "Ge", "Ge", "Ge", "Ge", "Ge", "Ge", "Ge", "Ge", "Ge", "Ge", "Ge", "Ge", "Ge", "Ge", "Ge", "Ge", "Ge", "Ge", "Ge", "Ge", "Ge", "Gd", "Ge", "Ge", "Ge", "Gd", "Gd", "Gd", "Gd", "Gd", "B", "B", "B", "B", "B", "B", "B", "B", "B", "B", "B", "B", "B", "B", "B", "B", "B", "B", "B", "B", "B", "B", "B", "B", "B", "B", "B", "B", "B", "B", "Gd", "Gd", "Gd", "Gd", "Gd", "B", "B", "B", "B", "B", "B", "B", "B", "B", "B", "B", "B", "B", "B", "B", "B", "B", "B", "B", "B", "B", "B", "B", "B", "B", "B", "B", "B", "B", "B", "Gd", "Gd", "Gd", "Gd", "Gd"], "cartesian_positions_angstrom": [[-0.622, 0.364, -16.113], [-5.408, 6.818, -16.08], [-2.202, 9.153, -16.092], [-2.966, 3.572, -16.053], [0.208, 5.966, -16.015], [-6.393, 6.058, -14.891], [-3.892, 11.424, -14.883], [-4.692, 5.815, -14.868], [0.357, 1.079, -14.875], [-2.93, 10.15, -14.889], [-1.227, 9.912, -14.873], [2.456, 7.655, -14.83], [-3.724, 4.537, -14.83], [-3.961, 2.85, -14.832], [-1.323, 1.316, -14.82], [-1.465, 8.227, -14.813], [1.185, 6.69, -14.778], [-4.452, 7.504, -14.798], [-6.139, 7.749, -14.797], [-2.275, 2.61, -14.768], [-3.162, 8.454, -14.791], [-0.506, 6.948, -14.774], [0.926, 5.005, -14.753], [-0.755, 5.248, -14.756], [-2.041, 4.298, -14.758], [-5.459, 6.719, -13.57], [-2.198, 9.251, -13.562], [-0.571, 0.33, -13.537], [0.203, 5.994, -13.456], [-3.044, 3.586, -13.458], [-5.855, 3.982, -13.272], [0.734, 8.792, -13.044], [-2.534, 6.387, -12.992], [-5.0, 9.6, -12.995], [-0.183, 3.034, -12.97], [-1.612, 9.484, -11.61], [-5.11, 6.49, -11.562], [0.251, 5.541, -11.404], [-3.759, 3.747, -10.694], [-1.383, 2.004, -10.095], [-1.818, 6.055, -10.102], [2.484, 5.992, -9.98], [-6.817, 6.136, -9.847], [-2.933, 9.954, -9.695], [2.126, 8.048, -8.613], [-6.138, 4.041, -8.574], [-1.819, 4.04, -8.529], [-2.035, 7.961, -8.498], [1.975, 4.063, -8.475], [-3.99, 4.017, -7.193], [0.05, 8.073, -7.193], [-4.028, 7.903, -7.065], [4.0, 8.029, -7.017], [0.054, 4.101, -6.978], [0.006, 10.039, -5.726], [-4.02, 5.954, -5.658], [-4.012, 9.977, -5.683], [0.004, 2.03, -5.648], [0.003, 6.125, -5.658], [2.007, 6.02, -4.257], [-2.007, 2.007, -4.257], [-2.007, 6.02, -4.257], [-2.007, 10.033, -4.257], [-6.02, 6.02, -4.257], [2.007, 8.027, -2.838], [-2.007, 4.013, -2.838], [-2.007, 8.027, -2.838], [-6.02, 4.013, -2.838], [-6.02, 8.027, -2.838], [-4.013, 8.027, -1.419], [0.0, 0.0, -1.419], [0.0, 4.013, -1.419], [0.0, 8.027, -1.419], [-4.013, 4.013, -1.419], [-4.013, 10.033, 0.0], [0.0, 2.007, 0.0], [0.0, 6.02, 0.0], [0.0, 10.033, 0.0], [-4.013, 6.02, 0.0], [-2.007, 6.02, 1.419], [-2.007, 10.033, 1.419], [-6.02, 6.02, 1.419], [2.007, 6.02, 1.419], [-2.007, 2.007, 1.419], [-2.007, 8.027, 2.838], [-6.02, 4.013, 2.838], [-6.02, 8.027, 2.838], [2.007, 8.027, 2.838], [-2.007, 4.013, 2.838], [0.0, 4.013, 4.257], [0.0, 8.027, 4.257], [-4.013, 4.013, 4.257], [-4.013, 8.027, 4.257], [0.0, 0.0, 4.257], [0.104, 6.016, 5.659], [-0.062, 10.039, 5.659], [-3.988, 6.016, 5.648], [-4.007, 10.026, 5.726], [-0.051, 2.004, 5.682], [-1.919, 5.958, 6.982], [-6.015, 6.039, 7.02], [-2.124, 2.014, 7.064], [2.052, 5.96, 7.19], [-2.001, 10.003, 7.191], [-1.95, 4.035, 8.477], [1.944, 8.045, 8.493], [-1.98, 7.834, 8.529], [-5.988, 4.128, 8.565], [-5.999, 7.907, 8.621], [-0.077, 0.915, 9.684], [-3.894, 4.807, 9.842], [-0.027, 3.519, 9.986], [-4.017, 7.399, 10.097], [0.036, 7.83, 10.097], [-2.272, 9.779, 10.687], [-0.483, 5.77, 11.404], [-3.537, 3.105, 11.558], [3.468, 7.62, 11.599], [-2.991, 6.21, 12.965], [-0.439, 3.012, 12.995], [0.366, 8.551, 12.976], [-5.262, 9.289, 13.029], [-6.049, 3.861, 13.263], [-2.436, 9.062, 13.438], [-0.03, 5.819, 13.456], [-5.688, 6.596, 13.536], [3.233, 8.221, 13.546], [-3.311, 3.462, 13.562], [-0.77, 6.779, 14.757], [-1.722, 8.064, 14.743], [-1.014, 5.096, 14.761], [-1.58, 1.158, 14.772], [0.928, 6.531, 14.765], [-2.284, 4.134, 14.798], [-3.41, 8.3, 14.756], [-2.531, 2.446, 14.783], [0.67, 4.839, 14.776], [2.208, 7.488, 14.794], [-3.168, 9.986, 14.814], [-4.704, 7.349, 14.818], [-1.482, 9.746, 14.801], [1.636, 3.568, 14.829], [0.116, 0.926, 14.875], [-4.219, 2.686, 14.849], [-4.134, 11.264, 14.858], [-6.636, 5.902, 14.879], [-4.941, 5.666, 14.874], [-3.976, 4.387, 14.888], [-0.044, 5.821, 16.018], [-2.44, 8.995, 16.03], [3.128, 8.227, 16.073], [-3.221, 3.391, 16.071], [-5.661, 6.646, 16.113], [-2.85, 6.246, 16.728], [-5.233, 9.403, 16.729], [0.344, 8.612, 16.733], [-6.053, 3.853, 16.837], [-0.389, 3.003, 16.774], [-3.222, 3.39, 17.703], [-5.655, 6.63, 17.741], [-0.029, 5.808, 17.668], [-2.44, 9.006, 17.666], [3.146, 8.233, 17.708], [-3.964, 4.374, 18.921], [1.652, 3.567, 18.978], [-0.761, 6.771, 18.915], [-3.17, 9.987, 18.896], [-1.565, 1.158, 18.964], [-4.209, 2.682, 18.928], [-6.618, 5.889, 18.966], [-0.997, 5.082, 18.906], [-3.408, 8.296, 18.911], [2.208, 7.493, 18.95], [-2.275, 4.13, 18.926], [-4.686, 7.34, 18.964], [0.932, 6.53, 18.919], [-1.476, 9.749, 18.901], [0.127, 0.92, 18.935], [-2.517, 2.44, 18.954], [-4.925, 5.65, 18.958], [0.691, 4.84, 18.92], [-1.718, 8.052, 18.913], [-4.128, 11.267, 18.922], [-3.245, 3.43, 20.163], [-5.646, 6.605, 20.214], [-0.042, 5.793, 20.146], [-2.452, 9.03, 20.134], [3.197, 8.209, 20.182], [-2.84, 6.259, 21.12], [-5.225, 9.43, 21.139], [0.341, 8.618, 21.031], [-6.076, 3.798, 21.151], [-0.419, 2.985, 21.128]]}}], "notes_on_the_results": {"notes": ["the search could add or remove atoms at the chemical potentials given, as if from a reservoir, and the interface energy includes what that gained; had the two crystals been their only source, with pure elements left over, the same cells would give 1.86 J/m², or less if those elements reacted in turn"]}, "run_times": ["structure search with the learned potential PET-MAD, 2 runs (156 to 193 atoms): 993 to 1,185 s each on 16 vCPUs (AMD EPYC).", "r²SCAN relaxation in our DFT code, 2 runs (156 to 193 atoms): 430 to 1,718 s each on 16 vCPUs (AMD EPYC).", "r²SCAN single point in our DFT code (156 atoms): 1,158 s on 16 vCPUs (Intel Xeon).", "r²SCAN single point in our DFT code (193 atoms): 578 s on 60 vCPUs (AMD EPYC)."]}